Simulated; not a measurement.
{"formula": "BaCu3Ga2", "space_group": "Cmcm", "property": "relaxed structure and formation energy", "method": {"name": "r²SCAN", "program": "dft", "known_error": "On alloys and other crystals with few anions or none in our tests, it missed measured formation enthalpies by 0.05 eV per atom and volumes by 1.5% on average. Its competing phases and elements may have used any of our builds. Put on one zero, their energies agreed within 0.13 meV per atom in nine of ten, but about one magnetic run in fifty ended in another state."}, "notes": ["A learned potential took the relaxation's first steps, and DFT finished it. No distortion of lower symmetry was looked for, except any that an order of spins or orbitals brings, so the crystal may be unstable against one.", "The hull is built from a list of measured and predicted phases of these elements, in the same method. Most of those were relaxed by a learned potential and then loosely by DFT, which in a few left the potential's cell as it was.", "In our tests the cohesive energies of 22 transition metals missed by 0.4 eV per atom on average, and a compound carries its elements' errors in proportion.", "The states at the Fermi level are averaged over about 0.1 eV.", "A label such as Cu1 counts that element's sites, in the structure's order.", "The formation energy is relative to bcc Ba, fcc Cu and α-Ga.", "Our list of phases has no other structure of this formula, so none was compared."], "structure": {"cell": {"a": 10.485, "b": 7.993, "c": 5.266}, "sites": [["Ba", "4c", 0, 0.1679, 0.25], ["Cu", "4c", 0, 0.578, 0.25], ["Cu", "8g", 0.1999, 0.7703, 0.25], ["Ga", "8e", 0.302, 0, 0]], "relaxed_in": "r²SCAN", "before_relaxation": {"source": "a calculated one from the Alexandria database", "space_group": "Cmcm", "cell": {"a": 10.511, "b": 8.091, "c": 5.381}, "sites": [["Ba", "4c", 0, 0.1686, 0.25], ["Cu", "4c", 0, 0.5781, 0.25], ["Cu", "8g", 0.197, 0.7728, 0.25], ["Ga", "8e", 0.3008, 0, 0]]}}, "values": {"formation_energy_eV_per_atom": -0.247, "energy_above_hull_meV_per_atom": 42, "cohesive_energy_eV_per_atom": 3.48, "band_gap_eV": 0.0, "states_at_fermi_level_per_eV_per_atom": 0.44, "unenhanced_sommerfeld_coefficient_mJ_per_K2_per_mol_of_atoms": 1.04, "density_g_per_cm3": 7.03, "volume_Å3_per_atom": 18.39, "magnetic_order": "none", "dimensions_of_bonding": 3, "is_polar": false, "nearest_neighbours_Å": {"Cu–Ga": 2.5, "Ba–Cu": 3.25}, "neighbours": {"Ba": "11 Cu at 3.25 to 3.81 Å, 8 Ga (4 at 3.62 and 4 at 3.68 Å) and 2 Ba at 3.76 Å", "Cu1": "4 Ga at 2.54 Å, 4 Cu (2 at 2.60 and 2 at 2.91 Å) and 3 Ba (1 at 3.28 and 2 at 3.33 Å)", "Cu2": "4 Ga (2 at 2.50 and 2 at 2.53 Å), 3 Cu (1 at 2.60 and 2 at 2.85 Å) and 4 Ba (1 at 3.25, 2 at 3.40 and 1 at 3.81 Å)", "Ga": "6 Cu (2 at 2.50, 2 at 2.53 and 2 at 2.54 Å), 2 Ga at 2.63 Å and 4 Ba (2 at 3.62 and 2 at 3.68 Å)"}, "lowest_mixture_of_other_formulas": [{"formula": "BaGa2", "space_group": "P6/mmm", "share_of_atoms": 0.5, "formation_energy_eV_per_atom": -0.577, "structure_is_from": "the Materials Project"}, {"formula": "Cu", "share_of_atoms": 0.5}], "energy_above_that_mixture_meV_per_atom": 42}, "notes_on_the_results": {"notes": ["The relaxed crystal is itself among the listed phases, one from Alexandria.", "No lower state came from starting with parallel spins."]}, "run_times": {"relaxation_and_ground_state": ["The learned potential PET-MAD, first guess at the structure, which DFT may not use (12 atoms): 17 s on 4 vCPUs (AMD EPYC).", "r²SCAN single point, 5 runs (12 atoms): from 10 s (180 k-points, light settings) to 52 s (420 k-points) on 4 vCPUs, summing to 1.9 min.", "r²SCAN relaxation (12 atoms, 192 k-points, 5 steps): 50 s on 4 vCPUs (Intel Xeon Platinum 8375C).", "r²SCAN single point with band energies (12 atoms, 200 k-points, bands at 185 k-points): 36 s on 4 vCPUs (AMD EPYC 9R45).", "Together these used 15 vCPU-minutes."]}}